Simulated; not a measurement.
{"material": "PdGa₅ on Si(001)", "family": "metallic compounds on silicon and germanium", "design": {"semiconductor": "Si", "face": "(001)", "contact": "PdGa5"}, "name": "PdGa₅ on Si(001)", "semiconductor": "Si", "semiconductor_face": "(001)", "contact": "PdGa5", "contact_structure": "relaxed from COD 1522867", "contact_space_group": "I4/mcm", "spin": "none, so any magnetic order is left out", "terminating_element": null, "segregated_element": null, "method": "Periodic cells of alternating semiconductor and contact, each with two interfaces and its own orientation of the contact, which takes the strain. The learned potential PET-MAD chose each cell's endings and arrangement. Our DFT code then relaxed all but the semiconductor's middle in r²SCAN (PAW, 480 eV). A barrier joins r²SCAN's Fermi level to the bulk's HSE06 band edges through the electrostatic potential in that middle, with spin–orbit coupling in the valence edge. It and the interface energy are means of the cell's two interfaces. The interface energy is against the bulk semiconductor and the strained contact, whose strain energy is the learned potential's, at the chemical potentials given, and against the pure element for any added atoms. A relaxation has settled once its forces are under 0.12 eV/Å and the next step promises under 0.03 eV, or once they are under 0.35 eV/Å and two steps have gained under 0.03 eV.", "check_against_measurements": {"summary": "This method failed its comparison with measurements on such contacts. Against published barriers of 12 compound contacts on Si and Ge, half of them sputtered nitrides and most with one reading, it was 0.30 eV off (root mean square). The difference between two contacts was 0.36 eV off, which is worse than the 0.26 eV of predicting none, and had the right sign in only 7 of 18 pairs that differ by 0.2 eV or more. Three of the nitrides, including the worst miss, had an amorphous layer at the interface, which the calculation lacks, but it fails without them too. SiGe and interface energies are unchecked. So these values are this method's, and aren't known to be a real contact's.", "properties": {}}, "notes": ["with one cell, the barrier is that of the arrangement found, and another search could give a different one", "every interface is clean and at 0 K; the search lets the outer 3 to 4 Å of each crystal mix, which for a reactive metal can take up most or all of the contact, as that may be only 11 Å thick", "the search is short and can miss the lowest arrangement, and the barriers have no image lowering or band bending", "the k-mesh is shifted to leave out the zone's centre, so states at a band's very edge aren't sampled; a negative barrier means that the Fermi level lies in the band, and its size is rough", "VASP supplied the band edges' small steps from the k-mesh to the true extrema, and the spin–orbit shift"], "electron_barrier_eV": 0.6, "hole_barrier_eV": 0.52, "hse06_band_gap_eV": 1.12, "interface_energy_J_per_m2": 0.65, "values_are": "means over the cells", "cells_without_a_result": 0, "barrier_standard_error_eV": 0.14, "barrier_standard_error_is": "from the 0.14 eV by which such a contact's cells usually scatter", "chemical_potentials_against_the_elements_eV": {"Si": 0.0, "Pd": -0.66, "Ga": -0.13}, "cells": [{"contact_face": "(001)", "contact_strains_percent": [-5.5, -5.5], "area_angstrom2": 74.0, "formula": "Ga60Pd19Si80", "electron_barrier_eV": 0.6, "hole_barrier_eV": 0.52, "interface_energy_J_per_m2": 0.65, "k_mesh": [4, 4, 1], "largest_force_eV_per_angstrom": 0.09, "relaxation_settled": true, "thickest_mixed_layer_angstrom": 0.7, "contact_atoms": 79, "contact_atoms_over_3.6_angstrom_from_the_semiconductors": 55, "structure_from_the_learned_potential": {"lattice_angstrom": [[3.846, 7.693, 0.0], [-7.693, 3.846, 0.0], [3.651, -0.773, 39.386]], "species": ["Ga", "Ga", "Ga", "Ga", "Ga", "Ga", "Ga", "Pd", "Ga", "Ga", "Ga", "Pd", "Pd", "Pd", "Pd", "Ga", "Ga", "Si", "Si", "Si", "Si", "Si", "Si", "Si", "Si", "Si", "Si", "Si", "Si", "Si", "Si", "Si", "Si", "Si", "Si", "Si", "Si", "Si", "Si", "Si", "Si", "Si", "Si", "Si", "Si", "Si", "Si", "Si", "Si", "Si", "Si", "Si", "Si", "Si", "Si", "Si", "Si", "Si", "Si", "Si", "Si", "Si", "Si", "Si", "Si", "Si", "Si", "Si", "Si", "Si", "Si", "Si", "Si", "Si", "Si", "Si", "Si", "Si", "Si", "Si", "Si", "Si", "Si", "Si", "Si", "Si", "Si", "Si", "Si", "Si", "Si", "Si", "Pd", "Si", "Si", "Si", "Si", "Si", "Pd", "Pd", "Pd", "Pd", "Ga", "Pd", "Ga", "Ga", "Ga", "Ga", "Ga", "Ga", "Ga", "Ga", "Ga", "Ga", "Ga", "Ga", "Ga", "Ga", "Ga", "Ga", "Ga", "Ga", "Ga", "Pd", "Pd", "Pd", "Pd", "Ga", "Ga", "Ga", "Ga", "Ga", "Ga", "Ga", "Ga", "Ga", "Ga", "Ga", "Ga", "Ga", "Ga", "Ga", "Ga", "Ga", "Ga", "Ga", "Ga", "Pd", "Pd", "Pd", "Pd", "Ga", "Ga", "Ga", "Ga", "Ga", "Ga", "Ga", "Ga"], "cartesian_positions_angstrom": [[0.313, 7.506, -14.365], [-1.906, 3.427, -14.276], [-3.811, 9.876, -13.957], [-7.234, 5.043, -13.99], [1.305, 3.864, -13.477], [-2.176, 7.914, -13.463], [-3.538, 5.607, -13.815], [-0.848, 5.471, -13.177], [-1.994, 1.446, -12.639], [-1.658, 10.401, -12.158], [1.676, 6.226, -12.262], [-7.775, 3.796, -11.861], [-0.249, 7.999, -11.77], [-3.19, 3.729, -11.883], [-5.464, 5.627, -12.234], [-3.921, 7.59, -11.516], [-0.575, 3.882, -11.171], [-3.841, 5.415, -10.258], [-0.051, 6.114, -10.238], [0.033, 1.74, -10.265], [-3.869, 9.691, -10.245], [0.109, 9.726, -10.168], [-5.747, 5.689, -8.875], [1.89, 5.821, -8.863], [-1.958, 5.801, -8.879], [-1.91, 9.664, -8.87], [-1.837, 1.895, -8.797], [-5.775, 7.68, -7.558], [-1.887, 3.86, -7.495], [-1.939, 7.727, -7.513], [-5.781, 3.839, -7.444], [1.916, 7.689, -7.436], [-0.023, 7.695, -6.123], [-3.828, 3.846, -6.129], [-3.854, 7.704, -6.143], [-7.696, 3.843, -6.1], [0.03, 3.851, -6.133], [0.0, 9.616, -4.76], [-3.846, 5.77, -4.76], [-3.846, 9.616, -4.76], [0.0, 1.923, -4.76], [0.0, 5.77, -4.76], [1.923, 5.77, -3.4], [-1.923, 1.923, -3.4], [-1.923, 5.77, -3.4], [-1.923, 9.616, -3.4], [-5.77, 5.77, -3.4], [1.923, 7.693, -2.04], [-1.923, 3.846, -2.04], [-1.923, 7.693, -2.04], [-5.77, 3.846, -2.04], [-5.77, 7.693, -2.04], [-3.846, 7.693, -0.68], [-7.693, 3.846, -0.68], [0.0, 3.846, -0.68], [0.0, 7.693, -0.68], [-3.846, 3.846, -0.68], [-3.846, 9.616, 0.68], [0.0, 1.923, 0.68], [0.0, 5.77, 0.68], [0.0, 9.616, 0.68], [-3.846, 5.77, 0.68], [-1.923, 5.77, 2.04], [-1.923, 9.616, 2.04], [-5.77, 5.77, 2.04], [1.923, 5.77, 2.04], [-1.923, 1.923, 2.04], [-1.923, 7.693, 3.4], [-5.77, 3.846, 3.4], [-5.77, 7.693, 3.4], [1.923, 7.693, 3.4], [-1.923, 3.846, 3.4], [0.0, 3.846, 4.76], [0.0, 7.693, 4.76], [-3.846, 3.846, 4.76], [-3.846, 7.693, 4.76], [-3.846, 11.539, 4.76], [-0.057, 5.766, 6.132], [-0.011, 9.624, 6.129], [-3.836, 5.763, 6.141], [-3.877, 9.621, 6.084], [0.068, 1.926, 6.136], [-1.872, 1.959, 7.447], [-1.977, 9.601, 7.446], [1.881, 5.728, 7.424], [-1.953, 5.756, 7.572], [-5.714, 5.787, 7.566], [1.834, 7.665, 8.686], [-1.89, 3.794, 8.949], [-5.795, 3.794, 8.864], [-2.034, 7.724, 8.874], [-5.732, 7.748, 8.927], [0.056, 4.524, 10.129], [-0.065, 8.225, 9.955], [-3.853, 3.067, 10.129], [-0.152, 0.091, 10.104], [-3.854, 8.1, 10.326], [-0.274, 2.358, 10.848], [1.423, 6.754, 11.166], [-2.094, 3.906, 11.752], [-5.672, 6.777, 11.652], [-3.629, 10.001, 11.836], [-3.22, 6.132, 11.77], [0.27, 9.242, 12.096], [-0.645, 6.053, 12.348], [-5.657, 4.176, 11.755], [-1.98, 8.349, 12.811], [-1.266, 0.43, 12.96], [0.007, 2.614, 13.286], [2.029, 5.078, 13.061], [-3.914, 3.582, 13.611], [-5.062, 6.185, 14.089], [-1.508, 4.471, 14.315], [-3.372, 10.233, 14.317], [0.298, 8.413, 14.424], [-3.095, 6.179, 15.784], [-1.214, 0.384, 15.773], [2.398, 4.817, 15.676], [-3.354, 2.924, 16.059], [-5.699, 4.086, 15.743], [0.15, 6.018, 15.645], [-0.056, 2.654, 15.837], [-2.033, 8.426, 15.77], [-1.548, 4.455, 16.959], [-3.556, 10.154, 16.939], [-5.455, 6.388, 16.861], [0.278, 8.27, 17.005], [-1.706, 2.068, 18.131], [-3.788, 7.889, 18.251], [-1.514, 6.787, 18.125], [0.554, 0.923, 18.202], [-3.995, 4.617, 18.099], [1.853, 6.471, 18.096], [0.747, 4.242, 18.176], [-5.132, 2.309, 18.236], [-5.497, 6.304, 19.642], [0.379, 8.125, 19.55], [-1.691, 4.449, 19.48], [-3.634, 10.204, 19.69], [0.733, 4.216, 21.005], [-5.121, 2.295, 20.99], [-1.552, 6.785, 20.917], [0.46, 0.921, 21.206], [-1.758, 2.047, 20.851], [-3.774, 7.886, 21.166], [-4.053, 4.562, 21.041], [1.91, 6.434, 21.278], [-5.494, 6.343, 22.403], [0.257, 8.232, 22.055], [-1.652, 4.418, 21.961], [-3.432, 10.14, 22.487], [-5.613, 4.082, 23.586], [-0.009, 5.93, 23.259], [2.527, 4.773, 23.599], [-3.074, 2.766, 23.264], [-0.249, 2.801, 23.403], [-1.841, 8.39, 23.613], [-3.11, 5.982, 23.396], [-1.538, 0.474, 23.599]]}, "structure_relaxed_in_r2scan": {"lattice_angstrom": [[3.846, 7.693, 0.0], [-7.693, 3.846, 0.0], [3.598, -0.905, 39.415]], "species": ["Ga", "Ga", "Ga", "Ga", "Ga", "Ga", "Ga", "Pd", "Ga", "Ga", "Ga", "Pd", "Pd", "Pd", "Pd", "Ga", "Ga", "Si", "Si", "Si", "Si", "Si", "Si", "Si", "Si", "Si", "Si", "Si", "Si", "Si", "Si", "Si", "Si", "Si", "Si", "Si", "Si", "Si", "Si", "Si", "Si", "Si", "Si", "Si", "Si", "Si", "Si", "Si", "Si", "Si", "Si", "Si", "Si", "Si", "Si", "Si", "Si", "Si", "Si", "Si", "Si", "Si", "Si", "Si", "Si", "Si", "Si", "Si", "Si", "Si", "Si", "Si", "Si", "Si", "Si", "Si", "Si", "Si", "Si", "Si", "Si", "Si", "Si", "Si", "Si", "Si", "Si", "Si", "Si", "Si", "Si", "Si", "Pd", "Si", "Si", "Si", "Si", "Si", "Pd", "Pd", "Pd", "Pd", "Ga", "Pd", "Ga", "Ga", "Ga", "Ga", "Ga", "Ga", "Ga", "Ga", "Ga", "Ga", "Ga", "Ga", "Ga", "Ga", "Ga", "Ga", "Ga", "Ga", "Ga", "Pd", "Pd", "Pd", "Pd", "Ga", "Ga", "Ga", "Ga", "Ga", "Ga", "Ga", "Ga", "Ga", "Ga", "Ga", "Ga", "Ga", "Ga", "Ga", "Ga", "Ga", "Ga", "Ga", "Ga", "Pd", "Pd", "Pd", "Pd", "Ga", "Ga", "Ga", "Ga", "Ga", "Ga", "Ga", "Ga"], "cartesian_positions_angstrom": [[0.312, 7.614, -14.412], [-1.734, 3.556, -14.215], [-3.792, 9.914, -13.97], [-7.111, 5.073, -13.994], [1.409, 3.841, -13.388], [-2.211, 7.904, -13.381], [-3.449, 5.615, -13.756], [-0.611, 5.547, -13.088], [-1.919, 1.485, -12.753], [-1.722, 10.41, -12.197], [1.725, 6.341, -12.346], [-7.784, 3.833, -11.827], [-0.203, 8.125, -11.777], [-3.254, 3.582, -11.778], [-5.399, 5.538, -12.216], [-3.992, 7.592, -11.536], [-0.795, 3.876, -11.143], [-3.837, 5.386, -10.252], [-0.077, 6.179, -10.312], [0.012, 1.784, -10.229], [-3.863, 9.693, -10.245], [0.084, 9.683, -10.043], [-5.748, 5.695, -8.87], [1.867, 5.79, -8.927], [-1.95, 5.803, -8.897], [-1.944, 9.643, -8.829], [-1.838, 1.866, -8.747], [-5.774, 7.683, -7.563], [-1.89, 3.863, -7.494], [-1.949, 7.702, -7.491], [-5.796, 3.841, -7.436], [1.908, 7.636, -7.438], [-0.026, 7.685, -6.117], [-3.831, 3.85, -6.131], [-3.875, 7.702, -6.141], [-7.708, 3.835, -6.089], [0.025, 3.847, -6.136], [0.0, 9.616, -4.76], [-3.846, 5.77, -4.76], [-3.846, 9.616, -4.76], [0.0, 1.923, -4.76], [0.0, 5.77, -4.76], [1.923, 5.77, -3.4], [-1.923, 1.923, -3.4], [-1.923, 5.77, -3.4], [-1.923, 9.616, -3.4], [-5.77, 5.77, -3.4], [1.923, 7.693, -2.04], [-1.923, 3.846, -2.04], [-1.923, 7.693, -2.04], [-5.77, 3.846, -2.04], [-5.77, 7.693, -2.04], [-3.846, 7.693, -0.68], [-7.693, 3.846, -0.68], [0.0, 3.846, -0.68], [0.0, 7.693, -0.68], [-3.846, 3.846, -0.68], [-3.846, 9.616, 0.68], [0.0, 1.923, 0.68], [0.0, 5.77, 0.68], [0.0, 9.616, 0.68], [-3.846, 5.77, 0.68], [-1.923, 5.77, 2.04], [-1.923, 9.616, 2.04], [-5.77, 5.77, 2.04], [1.923, 5.77, 2.04], [-1.923, 1.923, 2.04], [-1.923, 7.693, 3.4], [-5.77, 3.846, 3.4], [-5.77, 7.693, 3.4], [1.923, 7.693, 3.4], [-1.923, 3.846, 3.4], [0.0, 3.846, 4.76], [0.0, 7.693, 4.76], [-3.846, 3.846, 4.76], [-3.846, 7.693, 4.76], [-3.846, 11.539, 4.76], [-0.055, 5.761, 6.126], [0.011, 9.624, 6.138], [-3.831, 5.766, 6.133], [-3.884, 9.617, 6.074], [0.069, 1.928, 6.13], [-1.854, 1.96, 7.46], [-1.984, 9.593, 7.43], [1.883, 5.714, 7.418], [-1.952, 5.744, 7.558], [-5.703, 5.794, 7.546], [1.866, 7.658, 8.679], [-1.844, 3.812, 8.942], [-5.804, 3.803, 8.82], [-2.048, 7.714, 8.862], [-5.698, 7.737, 8.916], [0.109, 4.483, 10.167], [-0.07, 8.276, 9.892], [-3.842, 3.028, 9.98], [-0.123, 0.099, 10.095], [-3.861, 8.122, 10.347], [-0.287, 2.324, 10.879], [1.393, 6.86, 11.145], [-2.143, 3.89, 11.625], [-5.682, 6.72, 11.642], [-3.669, 10.038, 11.859], [-3.255, 6.129, 11.772], [0.056, 9.343, 12.061], [-0.705, 6.097, 12.225], [-5.566, 4.057, 11.738], [-2.081, 8.337, 12.942], [-1.316, 0.453, 13.008], [0.008, 2.644, 13.288], [1.924, 5.083, 12.979], [-3.849, 3.642, 13.664], [-5.091, 6.163, 14.098], [-1.459, 4.517, 14.278], [-3.509, 10.176, 14.374], [0.274, 8.474, 14.399], [-3.081, 6.157, 15.771], [-1.219, 0.392, 15.798], [2.366, 4.804, 15.686], [-3.317, 2.912, 16.068], [-5.676, 4.058, 15.734], [0.148, 6.016, 15.634], [-0.057, 2.648, 15.853], [-2.047, 8.416, 15.812], [-1.524, 4.438, 16.999], [-3.554, 10.162, 16.984], [-5.442, 6.377, 16.841], [0.298, 8.247, 17.003], [-1.668, 2.04, 18.152], [-3.78, 7.866, 18.248], [-1.5, 6.774, 18.121], [0.577, 0.926, 18.25], [-3.983, 4.607, 18.06], [1.85, 6.457, 18.193], [0.774, 4.222, 18.203], [-5.09, 2.336, 18.258], [-5.455, 6.286, 19.642], [0.338, 8.229, 19.54], [-1.697, 4.422, 19.498], [-3.556, 10.159, 19.711], [0.739, 4.165, 21.023], [-5.079, 2.332, 21.069], [-1.532, 6.788, 20.905], [0.513, 0.941, 21.218], [-1.712, 2.036, 20.897], [-3.781, 7.844, 21.214], [-4.045, 4.599, 21.091], [1.904, 6.407, 21.159], [-5.506, 6.334, 22.509], [0.311, 8.217, 22.034], [-1.632, 4.429, 21.975], [-3.456, 10.139, 22.437], [-5.677, 4.071, 23.69], [0.084, 5.931, 23.276], [2.534, 4.788, 23.651], [-3.08, 2.765, 23.301], [-0.277, 2.845, 23.539], [-1.829, 8.378, 23.566], [-3.072, 6.006, 23.445], [-1.603, 0.476, 23.694]]}}], "notes_on_the_results": {"notes": ["the chemical potentials given are in the middle of the range that the two crystals allow; the search could add or remove atoms at those, as if from a reservoir, and the interface energy includes what that gained; had the two crystals been their only source, with pure elements left over, the same cells would give about 1.1 J/m², or less if those elements reacted in turn"]}, "run_times": ["structure search with the learned potential PET-MAD (159 atoms): 925 s on 16 vCPUs (AMD EPYC).", "r²SCAN relaxation in our DFT code (159 atoms): 436 s on 16 vCPUs (Intel Xeon).", "r²SCAN single point in our DFT code (159 atoms): 996 s on 16 vCPUs (AMD EPYC)."]}